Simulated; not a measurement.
{"material": "amorphous SiO₂/largely crystalline HfO₂ with an oxide layer of 75% Sn and 25% W", "family": "dipole layers between amorphous silica and largely crystalline hafnia", "design": {"dopant": "Sn", "codopant": "W", "share": 25}, "added_cations_1e14_per_cm2": {"Sn": 5.44, "W": 1.81}, "method": "Learned potentials made this structure. NEP89 quenched the two films, and PET-MAD relaxed them, and then, with every mass set to 25 u, melted the middle of the stack at 5000 K, held it at 3200 K for 4.5 ps, cooled it to 1400 K in 9 ps and then to 100 K, and relaxed it. r²SCAN at 500 eV (PAW, Γ point, dipole correction) then relaxed it for up to 12 steps, towards 0.12 eV/Å. Atoms tagged 0 stayed where the potentials put them, and those tagged 2 moved as one body. The undoped stacks' and crystalline oxides' values were calculated beforehand in the DFT code, with the same PAW files. A threshold shift is the vacuum step of a blank, which is the same stack with a layer of HfO₂, less this stack's.", "check_against_measurements": "This method missed its check: for six elements, differences between mean shifts were 0.32 V off, where 0.25 was allowed and predicting no change gives 0.44. That supports a large change's direction, and not its size. The other quantities are unchecked. No measured shift was compared for Sn. No measured shift was compared for W.", "limits": "There is no silicon channel, gate metal or fixed charge, and the layer was put at the interface by hand. The potentials have no explicit long-range electrostatics. PET-MAD's energies favour large dipoles more than r²SCAN's do, so it probably exaggerates differences between layers. The slab's free faces can set its gap. The melt's height is fixed by an assumed volume for each oxide, which the added thickness mostly repeats.", "note": "This is one small glass. Its step scatters from glass to glass by 0.6 to 1.2 V, depending on the layer, so only the mean of many is a prediction. A state's shares are as the DFT code divides it among the atoms, and another division would give other shares.", "zero_of_the_shifts": "The blank only adds HfO₂ to HfO₂, which should shift nothing, yet its vacuum step lies 0.26 ± 0.05 V from that of the stack with no layer, for an unknown cause. So the zero of these shifts is unsure by about that much, and those from the blank were mostly more negative than the measured ones. This layer's mean shift is negative from the blank and positive from the stack with no layer, so the calculation doesn't show which way it moves a threshold.", "threshold_shift_of_all_cells_V": {"mean": -0.111, "standard_error": 0.076, "cells": 116, "mean_from_the_stack_with_no_layer": 0.153}, "r2SCAN": {"vacuum_step_hafnia_less_silica_eV": -1.361, "slab_gap_eV": 2.976, "highest_filled_state_shares": {"Si": 0.0, "O": 0.96, "Hf": 0.03, "W": 0.0, "Sn": 0.01}, "lowest_empty_state_shares": {"Si": 0.02, "O": 0.5, "Hf": 0.02, "W": 0.16, "Sn": 0.31}, "threshold_shift_V": -0.552, "largest_force_left_eV_per_angstrom": 0.07, "dopants": {"Sn": {"effective_coordination_number": 5.04, "oxygen_bond_angstrom": 2.036, "share_of_its_oxygens_on_Si": 0.26, "share_of_its_oxygens_on_Hf": 0.48}, "W": {"effective_coordination_number": 4.75, "oxygen_bond_angstrom": 1.852, "share_of_its_oxygens_on_Si": 0.11, "share_of_its_oxygens_on_Hf": 0.33}}, "Si_O_Si_bridges": 44, "oxygens_on_one_Si": 8, "O_O_bonds": 0}, "structure_from_the_learned_potentials": {"cell_angstrom": [10.5, 10.5, 30.0], "elements": "Si Si O O O O Si Si O Si Si Si O O Si O O O O O Si Si Si O Si Si O O Si Si O Si O O O O O Si Si O O O O O O O O O O O Si O Si O O O Si O O O Si O O O O O O O O Si Si O O O O O O O O Hf Hf O Hf Hf O O Hf O O Hf Hf O O O Hf O O O O O O O Hf O O Hf Hf Hf Hf O O Hf Hf O O O Hf Hf O O O O O O Hf O O Hf Hf O O O O Hf O O Hf O O O Hf O Hf O O O W Sn O W Sn O O O Sn O O O Sn O O O O Sn O O O O Sn O", "tags": "01010001011101111101010101100000111011110001101110110101101000011001101012222211222222211221121212121111111222211221222111212212121221111122111111111111111111111111111111", "positions_angstrom": [[0.085, 1.847, 6.416], [1.121, 8.249, 9.475], [5.733, 1.923, 9.078], [0.461, 0.685, 14.485], [9.48, 2.924, 5.784], [9.494, 8.159, 6.356], [8.336, 3.964, 6.411], [2.782, 10.19, 11.349], [6.788, 7.422, 6.126], [4.903, 3.434, 11.304], [5.383, 0.94, 10.367], [7.347, 4.96, 11.606], [6.843, 3.628, 5.837], [4.131, 6.546, 12.271], [4.588, 7.883, 11.506], [8.315, 3.734, 12.046], [9.443, 5.726, 17.141], [6.152, 7.989, 11.842], [8.656, 5.58, 6.307], [0.189, 4.314, 19.081], [0.212, 9.227, 6.707], [1.008, 1.584, 13.249], [4.4, 2.756, 8.683], [10.267, 1.974, 12.265], [8.275, 7.118, 6.788], [8.786, 7.284, 9.909], [1.643, 9.295, 10.604], [4.267, 8.167, 5.344], [3.259, 9.254, 6.095], [3.869, 7.798, 8.463], [1.657, 8.867, 5.983], [5.261, 3.991, 6.098], [6.49, 3.918, 15.746], [8.177, 6.046, 10.753], [7.342, 9.87, 12.924], [4.216, 2.88, 5.473], [9.089, 8.335, 16.67], [4.576, 0.392, 16.103], [6.667, 9.796, 14.409], [3.805, 3.337, 10.084], [1.594, 2.156, 5.867], [10.28, 0.24, 6.22], [2.362, 7.375, 8.891], [4.616, 7.881, 9.881], [6.59, 5.535, 12.928], [8.092, 7.309, 8.408], [8.623, 1.821, 10.073], [3.653, 3.697, 16.226], [6.113, 4.365, 10.72], [3.715, 9.208, 7.665], [9.354, 2.796, 11.24], [8.43, 8.653, 10.715], [5.203, 6.975, 6.023], [4.539, 9.635, 17.135], [8.313, 3.641, 7.992], [6.414, 10.236, 10.458], [7.129, 9.206, 11.468], [0.012, 2.103, 8.017], [10.414, 7.245, 9.902], [4.516, 6.73, 7.463], [3.172, 1.799, 6.144], [5.078, 5.465, 5.398], [3.427, 1.845, 7.755], [2.1, 0.762, 12.347], [10.078, 3.67, 10.048], [3.462, 0.288, 5.587], [4.916, 3.97, 7.71], [3.081, 0.988, 15.938], [1.625, 2.964, 13.857], [9.313, 2.744, 8.885], [4.977, 5.492, 13.174], [0.502, 9.185, 8.325], [0.928, 2.7, 16.972], [4.36, 4.344, 22.843], [1.883, 2.588, 24.6], [4.692, 6.093, 24.654], [9.942, 2.586, 24.655], [1.884, 6.091, 24.601], [7.465, 9.804, 17.966], [9.518, 5.987, 19.346], [3.25, 9.59, 23.128], [7.132, 9.592, 24.599], [5.837, 7.839, 24.229], [0.586, 4.336, 24.23], [4.36, 0.841, 22.844], [1.832, 7.841, 22.642], [0.585, 7.837, 24.229], [2.995, 6.06, 20.994], [2.683, 0.943, 18.812], [0.588, 0.836, 24.23], [8.5, 9.589, 23.127], [0.47, 2.557, 20.852], [5.664, 2.769, 20.656], [9.612, 0.838, 22.843], [4.188, 2.593, 19.287], [7.082, 7.837, 22.642], [5.651, 1.508, 16.68], [1.883, 9.589, 24.6], [0.027, 0.906, 19.017], [7.134, 6.092, 24.602], [1.536, 5.724, 15.822], [2.92, 9.651, 20.912], [6.88, 4.36, 20.568], [6.856, 6.028, 16.74], [4.214, 6.292, 17.18], [1.63, 7.805, 20.489], [1.591, 4.328, 20.565], [3.249, 6.093, 23.128], [5.835, 0.839, 24.23], [4.692, 9.59, 24.654], [7.13, 2.589, 24.599], [4.311, 9.478, 19.153], [9.691, 9.412, 18.529], [9.943, 6.087, 24.652], [1.832, 4.34, 22.644], [5.724, 6.027, 20.565], [8.499, 2.587, 23.129], [8.5, 6.088, 23.127], [4.69, 2.593, 24.656], [5.656, 9.45, 20.723], [2.995, 2.511, 20.944], [0.367, 7.421, 18.533], [9.61, 4.335, 22.844], [8.268, 2.64, 21.054], [3.25, 2.592, 23.127], [7.082, 0.839, 22.643], [0.463, 6.134, 20.795], [5.835, 4.341, 24.231], [9.502, 2.683, 19.396], [7.08, 4.341, 22.645], [8.243, 6.096, 21.027], [1.832, 0.842, 22.643], [9.611, 7.838, 22.84], [6.959, 7.895, 20.52], [3.072, 7.79, 19.095], [5.184, 0.831, 19.244], [6.789, 0.772, 20.528], [8.628, 2.932, 16.848], [4.361, 7.842, 22.841], [9.942, 9.587, 24.654], [1.486, 0.753, 20.525], [2.977, 4.349, 19.1], [4.193, 6.062, 19.24], [7.81, 1.558, 18.943], [8.946, 4.764, 14.719], [0.255, 8.176, 14.692], [8.217, 4.611, 16.247], [7.005, 8.016, 17.132], [8.16, 9.666, 20.89], [5.012, 4.863, 16.438], [1.453, 0.82, 17.113], [0.954, 9.407, 17.215], [5.218, 10.476, 14.632], [9.581, 0.434, 16.907], [0.342, 7.166, 16.436], [0.409, 9.394, 20.312], [8.325, 7.689, 19.004], [5.329, 4.244, 18.345], [9.763, 9.793, 15.248], [3.73, 9.11, 12.117], [8.157, 4.402, 19.052], [6.694, 8.376, 15.167], [5.448, 1.938, 11.651], [1.736, 3.813, 15.611], [7.858, 0.229, 15.112], [4.718, 5.664, 14.747], [5.679, 7.818, 18.767], [3.825, 0.41, 10.3], [7.585, 1.118, 16.997], [4.366, 4.06, 12.686]]}, "structure_after_r2SCAN": {"cell_angstrom": [10.5, 10.5, 30.0], "elements": "Si Si O O O O Si Si O Si Si Si O O Si O O O O O Si Si Si O Si Si O O Si Si O Si O O O O O Si Si O O O O O O O O O O O Si O Si O O O Si O O O Si O O O O O O O O Si Si O O O O O O O O Hf Hf O Hf Hf O O Hf O O Hf Hf O O O Hf O O O O O O O Hf O O Hf Hf Hf Hf O O Hf Hf O O O Hf Hf O O O O O O Hf O O Hf Hf O O O O Hf O O Hf O O O Hf O Hf O O O W Sn O W Sn O O O Sn O O O Sn O O O O Sn O O O O Sn O", "tags": "01010001011101111101010101100000111011110001101110110101101000011001101012222211222222211221121212121111111222211221222111212212121221111122111111111111111111111111111111", "positions_angstrom": [[0.085, 1.847, 6.416], [1.131, 8.254, 9.47], [5.733, 1.923, 9.078], [0.792, 0.849, 14.458], [9.48, 2.924, 5.784], [9.494, 8.159, 6.356], [8.336, 3.964, 6.411], [2.84, 10.176, 11.293], [6.788, 7.422, 6.126], [4.985, 3.394, 11.311], [5.424, 0.908, 10.335], [7.459, 4.917, 11.563], [6.843, 3.628, 5.837], [4.254, 6.529, 12.201], [4.655, 7.91, 11.486], [8.433, 3.726, 12.07], [9.878, 5.86, 17.034], [6.197, 8.111, 11.88], [8.656, 5.58, 6.307], [0.659, 4.474, 18.985], [0.212, 9.227, 6.707], [1.248, 1.716, 13.171], [4.4, 2.756, 8.683], [10.459, 2.064, 12.237], [8.275, 7.118, 6.788], [8.832, 7.251, 9.874], [1.652, 9.309, 10.595], [4.267, 8.167, 5.344], [3.259, 9.254, 6.095], [3.869, 7.798, 8.463], [1.657, 8.867, 5.983], [5.261, 3.991, 6.098], [6.865, 4.114, 15.621], [8.251, 5.986, 10.674], [7.626, 9.943, 12.826], [4.216, 2.88, 5.473], [9.494, 8.477, 16.604], [4.98, 0.558, 16.018], [7.044, 9.919, 14.339], [3.858, 3.34, 10.109], [1.594, 2.156, 5.867], [10.28, 0.24, 6.22], [2.362, 7.375, 8.891], [4.659, 7.889, 9.863], [6.736, 5.584, 12.85], [8.092, 7.309, 8.408], [8.696, 1.822, 10.112], [4.038, 3.819, 16.188], [6.226, 4.273, 10.715], [3.715, 9.208, 7.665], [9.47, 2.818, 11.233], [8.494, 8.614, 10.68], [5.203, 6.975, 6.023], [4.953, 9.823, 17.071], [8.313, 3.641, 7.992], [6.517, 10.258, 10.406], [7.236, 9.248, 11.428], [0.012, 2.103, 8.017], [10.455, 7.211, 9.873], [4.516, 6.73, 7.463], [3.172, 1.799, 6.144], [5.078, 5.465, 5.398], [3.427, 1.845, 7.755], [2.258, 0.839, 12.242], [10.11, 3.698, 10.006], [3.462, 0.288, 5.587], [4.916, 3.97, 7.71], [3.481, 1.139, 15.834], [1.906, 3.102, 13.728], [9.313, 2.744, 8.885], [5.136, 5.524, 13.113], [0.502, 9.185, 8.325], [1.323, 2.846, 16.86], [4.833, 4.525, 22.753], [2.357, 2.77, 24.511], [5.166, 6.275, 24.564], [10.416, 2.768, 24.565], [2.357, 6.272, 24.511], [7.848, 9.959, 17.898], [9.98, 6.144, 19.238], [3.723, 9.772, 23.038], [7.606, 9.773, 24.509], [6.311, 8.021, 24.139], [1.059, 4.517, 24.14], [4.833, 1.023, 22.754], [2.305, 8.023, 22.552], [1.058, 8.018, 24.139], [3.464, 6.251, 20.91], [3.142, 1.124, 18.714], [1.062, 1.018, 24.14], [8.974, 9.771, 23.037], [0.932, 2.722, 20.757], [6.132, 2.955, 20.561], [10.086, 1.019, 22.753], [4.658, 2.766, 19.196], [7.556, 8.018, 22.552], [6.06, 1.675, 16.587], [2.357, 9.77, 24.511], [0.517, 1.075, 18.91], [7.607, 6.274, 24.512], [1.913, 5.842, 15.661], [3.394, 9.842, 20.828], [7.365, 4.527, 20.484], [7.269, 6.19, 16.668], [4.647, 6.468, 17.111], [2.094, 7.976, 20.412], [2.05, 4.498, 20.479], [3.722, 6.274, 23.038], [6.308, 1.021, 24.14], [5.165, 9.771, 24.564], [7.603, 2.77, 24.509], [4.777, 9.66, 19.082], [10.119, 9.577, 18.454], [10.416, 6.269, 24.562], [2.306, 4.521, 22.554], [6.202, 6.189, 20.462], [8.972, 2.768, 23.039], [8.973, 6.269, 23.037], [5.163, 2.774, 24.566], [6.134, 9.624, 20.65], [3.458, 2.678, 20.851], [0.814, 7.578, 18.41], [10.083, 4.517, 22.754], [8.741, 2.82, 20.958], [3.723, 2.773, 23.037], [7.555, 1.02, 22.553], [0.929, 6.31, 20.687], [6.308, 4.522, 24.141], [9.979, 2.841, 19.296], [7.553, 4.523, 22.555], [8.722, 6.257, 20.931], [2.306, 1.023, 22.553], [10.084, 8.02, 22.75], [7.423, 8.066, 20.439], [3.531, 7.973, 19.022], [5.652, 1.008, 19.175], [7.26, 0.947, 20.436], [8.991, 3.082, 16.667], [4.834, 8.023, 22.751], [10.416, 9.769, 24.564], [1.962, 0.928, 20.44], [3.442, 4.528, 19.038], [4.652, 6.247, 19.164], [8.285, 1.717, 18.844], [9.303, 4.979, 14.596], [0.639, 8.311, 14.604], [8.61, 4.784, 16.131], [7.429, 8.168, 17.063], [8.647, 9.842, 20.779], [5.395, 5.014, 16.362], [1.888, 0.985, 17.043], [1.342, 9.586, 17.075], [5.607, 10.616, 14.558], [9.949, 0.577, 16.852], [0.76, 7.299, 16.326], [0.885, 9.564, 20.206], [8.772, 7.845, 18.918], [5.768, 4.396, 18.235], [10.163, 9.922, 15.209], [3.734, 9.086, 12.102], [8.621, 4.553, 18.942], [7.08, 8.511, 15.116], [5.454, 1.874, 11.645], [2.146, 3.933, 15.482], [8.258, 0.339, 15.009], [4.955, 5.776, 14.689], [6.124, 7.988, 18.7], [3.896, 0.326, 10.224], [7.989, 1.263, 16.903], [4.533, 4.065, 12.708]]}, "run_times": ["melt and quench of 2 cells with the learned potential PET-MAD, 64 runs (170 atoms): 2,104 to 5,144 s each on 4 vCPUs (AMD EPYC, Intel Xeon).", "r²SCAN relaxation, 128 runs (170 atoms): 124 to 938 s each on 16 vCPUs (AMD EPYC, Intel Xeon).", "HSE06 single point, 3 runs (170 atoms): 432 to 1,078 s each on 16 vCPUs (AMD EPYC, Intel Xeon)."]}